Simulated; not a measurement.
{"formula": "Re", "space_group": "P6_3/mmc", "property": "sound speeds, the Debye temperature, and rough estimates of the thermal conductivity", "method": {"name": "Christoffel's equation for sound, starting from the crystal as relaxed in rVV10", "program": "VASP 6.6.1", "run_in": "rVV10", "by_quantity": ["Debye temperature, longitudinal speed of sound, transverse speed of sound: rVV10, from the elastic constants"], "in_general": "The elastic constants, from strained cells in the ground state's own method, give the speeds and the Debye temperature. Cahill's model gives the conductivity of a glass, and Slack's formula a rough one for the crystal, with no scattering calculated and the anharmonicity guessed from Poisson's ratio. In our test on 51 measured crystals, with r²SCAN's elastic constants, Slack's was typically off by a factor of 2.6, either way. The ground state's own program gives the stresses. Our own scripts fit the elastic constants to them, and apply the published formulas."}, "structure": {"cell": {"a": 2.799, "c": 4.526}, "sites": [["Re", "2c", "1/3", "2/3", 0.25]], "relaxed_in": "rVV10", "starting_structure": "a measured one from the Crystallography Open Database"}, "values": {"longitudinal_sound_speed_of_a_polycrystal_in_km/s": 5.36, "shear_sound_speed_of_a_polycrystal_in_km/s": 2.91, "Debye_mean_of_the_sound_speeds_in_km/s": 3.24, "highest_sound_speed_in_any_direction_in_km/s": 5.69, "lowest_sound_speed_in_any_direction_in_km/s": 2.73, "acoustic_impedance_of_a_polycrystal_in_MRayl": 107.8, "Debye_temperature_from_the_elastic_constants_in_K": 388, "least_lattice_thermal_conductivity_at_300_K_by_Cahill's_model_in_W/(m_K)": 0.9, "lattice_thermal_conductivity_at_300_K_by_Slack's_formula_in_W/(m_K)": null}, "notes_on_the_results": {"notes": ["Sound, from the elastic constants by VASP's rVV10: in a polycrystal 5.36 km/s lengthwise and 2.91 in shear, from a bulk modulus of 351 GPa, a shear modulus of 170 GPa and a density of 20.13 g/cm³. Its acoustic impedance is 107.8 MRayl.", "The three waves' speeds in km/s are 5.43, 2.89 and 2.73 along a; 5.69, 2.73 and 2.73 along c. Over all directions they range from 2.73 to 5.69.", "Debye temperature: 388 K, from a mean speed of 3.24 km/s, which is over the single crystal's directions and weights the slowest waves most.", "Cahill's model gives 0.90 W/(m K) at 300 K for the conductivity that its lattice would have as a glass, which is roughly the least that it could have.", "In rVV10 it is a metal, whose electrons carry and scatter heat, so Slack's estimate is left out."]}, "run_times": {"this_calculation": ["The learned potential PET-OMat, finite-difference Hessian to precondition DFT's relaxation, 4 runs (2 atoms): 1 to 9 s each on 4 vCPUs (AMD EPYC), summing to 20 s.", "VASP, rVV10 relaxation in a fixed cell for the elastic constants, 4 runs (2 atoms, 15,138 k-points): from 49 s (1 step) to 13 min (5 steps) on 16 vCPUs, summing to 26 min.", "Together these used 7.1 vCPU-hours."]}}